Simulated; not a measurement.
{"formula": "Mo2CoIr5", "space_group": "Amm2", "property": "plasma frequency and Fermi velocity", "method": {"name": "r²SCAN", "program": "The DFT code and BoltzTraP2 26.3.1", "known_error": "In our tests on 28 metals, its plasma frequencies missed the measured ones by 13% in the median and were mostly too high, most of all in the magnets Fe and FeSn, at 1.7 and 2.6 times the measured."}, "notes": ["BoltzTraP2 interpolated the bands from 416 irreducible k-points. The sums over the Fermi surface are at 300 K, without spin–orbit coupling. The plasma frequency is Drude's, unscreened. All electrons are taken to have one mean free path λ, which isn't calculated. Correlations that make electrons heavier are left out.", "These are the figures of the magnetic order that is given, and can change much with that order.", "The remaining notes are on the crystal's structure and ground state.", "r²SCAN puts the magnetic metals Cr, Fe and Co too low in energy beside many of their compounds, so one that has been made can seem unstable, most of all where that element is among its competing phases.", "r²SCAN can give a metal moments that are too large, or that the real one lacks, and can choose the wrong order."], "structure": {"cell": {"a": 4.353, "b": 5.462, "c": 9.451}, "sites": [["Mo", "2a", 0, 0, 0], ["Mo", "2b", 0.5, 0, 0.3374], ["Co", "2a", 0, 0, 0.5005], ["Ir", "2b", 0.5, 0, 0.831], ["Ir", "4d", 0, 0.2484, 0.752], ["Ir", "4e", 0.5, 0.2462, 0.5794]], "relaxed_in": "r²SCAN", "starting_structure": "a calculated one from the Open Quantum Materials Database"}, "values": {"plasma_frequency_eV": 2.95, "rms_fermi_velocity_1e5_m_per_s": 2.61, "resistivity_times_mean_free_path_1e-16_ohm_m2": 16.7, "lowest_plasma_frequency_eV": 2.73, "highest_plasma_frequency_eV": 3.19, "resistivity_times_mean_free_path_along_best_axis_1e-16_ohm_m2": 15.4, "resistivity_times_mean_free_path_along_worst_axis_1e-16_ohm_m2": 20.0}, "ground_state": {"method": "r²SCAN", "program": "dft", "energy_above_hull_meV_per_atom": 21, "magnetic_order": "antiferromagnetic"}, "notes_on_the_results": {"notes": ["The plasma frequency is 3.19 eV along b, 2.92 along a and 2.73 along c, with a root mean square of 2.95. On their own k-mesh, these sums have 0.69 states per eV and atom at the Fermi level.", "The resistivity times λ is 15.4 × 10⁻¹⁶ Ω m² along a, 15.4 along b and 20.0 along c, with a harmonic mean of 16.7."]}, "run_times": {"this_property": ["r²SCAN single point with band energies, 6 runs (16 atoms, 392 k-points, spin-polarised): from 40 s (bands at 72 k-points) to 1.9 min (bands at 320 k-points) on 16 vCPUs (AMD EPYC), summing to 8.3 min.", "BoltzTraP2, band interpolation and Boltzmann transport, 3 runs (16 atoms): from 4 s (20 bands, 72 irreducible k-points) to 7 s (22 bands, 416 irreducible k-points) on 4 vCPUs (AMD EPYC), summing to 16 s.", "Together these used 2.2 vCPU-hours."]}}